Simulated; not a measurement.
{"formula": "Hf2Ni9Sn", "space_group": "P4/mmm", "property": "Bader charges", "method": {"name": "r²SCAN, with Bader's analysis of the density", "program": "our DFT code", "known_error": "In our tests on over 100 crystals, our DFT code's and VASP's mean charges of an element differed by 0.01 e in the median, and by about 0.3 e at most, in perchlorates, where our DFT code's match a calculation with all the electrons."}, "notes": ["Sites are numbered by element in the order of the structure's list, and are given only where an element's atoms differ by 0.05 e or more.", "A Bader charge is not an oxidation state: in a salt it's usually smaller, and in an alloy it also counts how the atoms share the space.", "Our own script averages the atoms' charges, and gives any maximum of the density on a bond between two like atoms of a non-metal or metalloid to those atoms.", "Electrons between the atoms, as in an electride, count as an atom's unless the density has a maximum there.", "The values leave out spin–orbit coupling."], "structure": {"cell": {"a": 3.695, "c": 11.048}, "sites": [["Hf", "2g", 0, 0, 0.3331], ["Ni", "1c", 0.5, 0.5, 0], ["Ni", "2e", 0, 0.5, 0.5], ["Ni", "2h", 0.5, 0.5, 0.3322], ["Ni", "4i", 0, 0.5, 0.167], ["Sn", "1a", 0, 0, 0]], "relaxed_in": "r²SCAN", "starting_structure": "a calculated one from the Alexandria database"}, "values": {"mean_charges_e": {"Hf": 1.6, "Ni": -0.42, "Sn": 0.56}, "charges_of_unlike_sites_e": {"Ni1": -0.21, "Ni2": -0.53, "Ni3": -0.51, "Ni4": -0.36}, "mean_basin_volumes_Å3": {"Hf": 11.9, "Ni": 12.5, "Sn": 14.8}}, "ground_state": {"method": "r²SCAN", "program": "our DFT code", "energy_above_hull_meV_per_atom": 10, "magnetic_order": "none"}, "run_times": {"this_property": ["Our DFT code, r²SCAN single point with Bader charges (12 atoms, 588 k-points): 56 s on 4 vCPUs (AMD EPYC)."]}}